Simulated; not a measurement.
{"formula": "Ti5PdPt4", "space_group": "P4/mmm", "property": "altermagnetism and spin splitting", "method": {"name": "r²SCAN", "program": "dft", "known_error": "Its classing of a given order agreed with a second analysis for all 137 antiferromagnets in our tests, so it is as sure as the calculated order and structure."}, "notes": ["In the calculated order, spins are parallel out to 2.82 Å, and opposed in all of the Ti2–Ti3 pairs at 3.86 Å and in all of the Ti1–Ti2 pairs at 3.87 Å. An element's sites are numbered as they come in the structure. The real crystal's pattern can be another.", "The values leave out spin–orbit coupling.", "The remaining notes are on the crystal's structure and ground state.", "r²SCAN can give a metal moments that are too large, or that the real one lacks, and can choose the wrong order."], "caution": "The crystal's structure or ground state is in some doubt; see the notes after the results.", "values": {"is_altermagnet": false, "largest_spin_moment_within_a_sphere_μB": 0.63}, "structure": {"cell": {"a": 2.819, "c": 19.363}, "sites": [["Ti", "1a", 0, 0, 0], ["Ti", "2g", 0, 0, 0.2001], ["Ti", "2g", 0, 0, 0.3994], ["Pd", "1d", 0.5, 0.5, 0.5], ["Pt", "2h", 0.5, 0.5, 0.0998], ["Pt", "2h", 0.5, 0.5, 0.3004]], "relaxed_in": "r²SCAN", "starting_structure": "a calculated one from the Alexandria database"}, "ground_state": {"method": "r²SCAN", "program": "dft", "energy_above_hull_meV_per_atom": 22, "magnetic_order": "antiferromagnetic", "kind_of_order_is_decided_in_this_method": false}, "notes_on_the_results": {"notes": ["It isn't an altermagnet, since a translation takes one spin's atoms to the other's, which makes the two spins' bands the same at every k-point. None of the orders that were searched is one.", "The remaining notes are on the crystal's structure and ground state.", "The magnetic order is undecided, since the lowest states are too close to rank with confidence."]}}